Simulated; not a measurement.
{"formula": "MgCdTe2", "space_group": "R3m", "property": "point defect", "of": {"defect": "Pm on Cd's site"}, "method": {"name": "r²SCAN+rVV10 supercell at one k-point, searched from several starting structures in PBEsol, corrected for its size, and set against HSE06's band edges, with the 4f electrons of Pm held in the core, as many as Pm³⁺ has", "program": "VASP 6.6.1, with our DFT code for the band edges and the permittivity, and pydefect 0.10.1 for the correction", "known_error": "This sort of defect wasn't checked systematically, but donors' levels deeper than 0.1 eV were 0.4 eV from measured ones on average, and anion vacancies' 0.6 eV; any level at which the 4f shell of Pm gains or loses an electron is missing, and so is any charge that needs one; formation energies were 0.5 eV off for Schottky and Frenkel pairs, nearly all in halides, and a like calculation of neutral oxygen vacancies was 0.8 eV off."}, "notes": ["Charges from +1 to −3 were calculated, in a supercell of 48 atoms whose images lie 12.1 Å apart. There, at one mean-value k-point, away from Γ, VASP relaxed 19 defect structures with PBEsol, and then, with r²SCAN+rVV10, the best at each charge that the defect held. A relaxation stops, often at its first step in the second functional, once it is predicted to gain under 4 meV more in the first or 8 meV in the second, and that gain is counted. One that runs out of steps may have up to 50 meV left. The size correction (after Kumagai and Oba) uses a static permittivity of 8.6 to 8.7 by axis.", "The remaining notes are on the crystal's structure and ground state.", "The gap in r²SCAN+rVV10 is typically 20 to 30% too narrow, by our tests.", "With spin–orbit coupling a gap in r²SCAN+rVV10 is usually too narrow, so it needn't be nearer the real one than the gap without."], "caution": "Some of these results are doubtful; see the notes after them.", "values": {"host_band_gap_eV": 2.22, "stable_charges": [1, -1], "further_charges_may_be_stable": true, "transition_levels": [{"charges": "+1/-1", "above_valence_band_eV": 2.15, "below_conduction_band_eV": 0.07}], "formation_energy_with_fermi_level_at_valence_band_top_eV": {"+1": 0.11, "-1": 4.41, "-2": 7.38}, "formation_energy_with_fermi_level_in_mid_gap_eV": 1.22, "growth_for_these_energies": {"favours_the_defect": "most", "chemical_potentials_from_elements_at_0_K_eV": {"Pm": -2.78, "Cd": 0.0}, "in_equilibrium_with": ["elemental Cd", "solid MgTe from the Materials Project", "solid Pm₂Te₃ (structure by analogy)"]}}, "structure": {"cell": {"a": 4.585, "c": 22.399}, "sites": [["Mg", "3a", 0, 0, 0], ["Cd", "3a", 0, 0, 0.4986], ["Te", "3a", 0, 0, 0.3725], ["Te", "3a", 0, 0, 0.8755]], "relaxed_in": "r²SCAN+rVV10", "starting_structure": "a calculated one from the Alexandria database"}, "ground_state": {"method": "r²SCAN+rVV10", "program": "our DFT code", "energy_above_hull_meV_per_atom": 2, "magnetic_order": "none"}, "notes_on_the_results": {"notes": ["Aligned by the mean electrostatic potential, HSE06's valence-band top lies 0.25 eV below r²SCAN+rVV10's, and its conduction-band bottom 0.13 eV above r²SCAN+rVV10's, whose gap is 1.84 eV with the supercell's settings. These values leave out spin–orbit coupling, which narrows the ground state's gap by 0.26 eV. Unless it is said below, a deep level stays put while those edges move, so its depth changes by that edge's shift.", "The level (+1/−1) takes more than one electron at once, but there the charge 0 lies 0.04 eV higher by a hydrogen-like estimate, so near that a negative U isn't shown.", "At a charge of +1, it has 4 Te at 3.00 Å, where Cd had 4 Te at 2.82 Å. At a charge of −1, it has 4 Te at 3.00 to 3.13 Å and 1 Cd at 3.15 Å, where Cd had 4 Te at 2.82 Å, and lies 0.4 Å off the site, and one Cd atom has moved 1.6 Å towards the defect's site.", "These energies put the crystal 2 meV per atom above its competing phases of other formulas, which is within the functional's error, so it is taken as level with them, which narrows the chemical potentials' range or fixes them.", "At a charge of −3 at least one starting structure didn't settle, or rearranged the whole cell, and is left out. The 4f electrons of Pm are held in the core, so any band edge, level or trapping that they would bring is left out.", "With the Fermi level at the valence-band top, the formation energy is 9.91 eV at a charge of −3. By these runs that charge is never stable, and in a larger cell the defect may not keep it.", "The level (+1/−1) lies so near the conduction-band bottom that the charge −1 may not be stable. This Pm has its usual valence at a charge of +1, so at −1 the last electrons may be trapped on the host's atoms beside it. Only the nearest neighbours are listed, so longer bonds may be left out."]}, "run_times": {"this_property": ["Our DFT code, r²SCAN single point, 2 runs (4 atoms): 4 s (64 k-points) and 8 s (256 k-points) on 4 vCPUs (AMD EPYC).", "Our DFT code, r²SCAN single point with band energies, 3 runs (4 atoms): from 4 s (196 k-points, bands at 4 k-points) to 11 s (64 k-points, bands at 68 k-points) on 4 vCPUs (AMD EPYC), summing to 20 s.", "Our DFT code, HSE06 single point (4 atoms, 64 k-points): 15 s on 16 vCPUs (AMD EPYC).", "Our DFT code, r²SCAN DFPT Γ-point phonons, permittivity and Born charges with their ground state (4 atoms, 108 k-points, 500-point k-mesh for the density and further k-points of its own for the field's response): 48 s on 4 vCPUs (AMD EPYC).", "pydefect, finite-size charge corrections, 25 runs: 2 to 4 s each on 4 vCPUs (AMD EPYC), summing to 67 s.", "Its runs, timed or not, include those on the perfect crystal, and any on an element, but not those behind its hull of competing phases."]}}